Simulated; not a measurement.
{"series": "Loss of Cl from HfClₙF₄₋ₙ as a radical, in the gas", "what_changes": "the number of Cl ligands, n", "about": "These values are gathered from the members' own records, and the series may have further members that aren't given here. A pair of members is compared in the methods that have both. The methods disagree on it if two put it in opposite orders, each by more than any stated margin, and it's otherwise too close to tell if one is within that margin. Signs are counted likewise. A percentage is null where the mean size is within the margin. Agreement between methods doesn't show that they're right.", "quantities": [{"quantity": "the reaction's enthalpy at 298 K, in kJ/mol", "methods_and_checks": ["Single points, in Gaussian bases, on PBE0-D3(BJ) structures, with shared vibrational and spin–orbit terms. CCSD(T) is in a triple-zeta basis, with MP2's correction to quadruple zeta. A member may never have been made. The check that follows covers only the members that are marked as within it. On 30 measured transition metals' bond enthalpies (nearly all to F, Cl or methyl, and none of them to Zr or Hf), ωB97M-V is off by a mean of 18 kJ/mol (4.8%), and passes the marks that were set beforehand."], "members": [{"member": "HfF3Cl", "ωB97M-V": 512.7, "PBE0-D3(BJ)": 503.6, "r²SCAN-D4": 510.6, "ωB97M(2)": 507.7, "CCSD(T)": 509.7}, {"member": "HfF2Cl2", "ωB97M-V": 509.6, "PBE0-D3(BJ)": 502.2, "r²SCAN-D4": 509.0, "ωB97M(2)": 505.9, "CCSD(T)": 506.9}, {"member": "HfFCl3", "ωB97M-V": 506.3, "PBE0-D3(BJ)": 500.6, "r²SCAN-D4": 507.1, "ωB97M(2)": 503.9, "CCSD(T)": 503.8}, {"member": "HfCl4", "ωB97M-V": 503.4, "PBE0-D3(BJ)": 499.5, "r²SCAN-D4": 505.4, "ωB97M(2)": 502.4, "CCSD(T)": 501.2}], "agreement": {"margin": 4.0, "all methods": {"on_each_member's_sign": {"agree": 4, "disagree": 0}, "on_each_pair's_order": {"agree": 1, "disagree": 0, "too_close_to_tell": 5}}, "PBE0-D3(BJ) against ωB97M-V": {"on_each_member's_sign": {"agree": 4, "disagree": 0}, "on_each_pair's_order": {"agree": 1, "disagree": 0, "too_close_to_tell": 5}, "mean_difference": -6.53, "mean_absolute_difference_as_percent_of_the_mean_size": 1.3, "mean_absolute_difference_in_changes_between_members_as_percent_of_their_mean_size": 55.4}, "r²SCAN-D4 against ωB97M-V": {"on_each_member's_sign": {"agree": 4, "disagree": 0}, "on_each_pair's_order": {"agree": 1, "disagree": 0, "too_close_to_tell": 5}, "mean_difference": 0.025, "mean_absolute_difference_as_percent_of_the_mean_size": 0.3, "mean_absolute_difference_in_changes_between_members_as_percent_of_their_mean_size": 43.9}, "ωB97M(2) against ωB97M-V": {"on_each_member's_sign": {"agree": 4, "disagree": 0}, "on_each_pair's_order": {"agree": 1, "disagree": 0, "too_close_to_tell": 5}, "mean_difference": -3.03, "mean_absolute_difference_as_percent_of_the_mean_size": 0.6, "mean_absolute_difference_in_changes_between_members_as_percent_of_their_mean_size": 42.6}, "CCSD(T) against ωB97M-V": {"on_each_member's_sign": {"agree": 4, "disagree": 0}, "on_each_pair's_order": {"agree": 3, "disagree": 0, "too_close_to_tell": 3}, "mean_difference": -2.6, "mean_absolute_difference_as_percent_of_the_mean_size": 0.5, "mean_absolute_difference_in_changes_between_members_as_percent_of_their_mean_size": 8.3}}}, {"quantity": "the length of the bond that breaks, in Å", "methods_and_checks": ["Relaxed in PBE0-D3(BJ), in the DFT code. On 33 measured gas-phase bond lengths, PBE0-D3(BJ) is off by a mean of 0.009 Å (0.5%), and passes the marks that were set beforehand."], "members": [{"member": "HfF3Cl", "PBE0-D3(BJ)": 2.324}, {"member": "HfF2Cl2", "PBE0-D3(BJ)": 2.317}, {"member": "HfFCl3", "PBE0-D3(BJ)": 2.309}, {"member": "HfCl4", "PBE0-D3(BJ)": 2.302}]}]}